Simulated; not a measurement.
{"formula": "NiSO4", "space_group": "Cmcm", "property": "relaxed structure and ground state", "method": {"name": "r²SCAN+D3", "program": "dft", "in_general": "The crystal is relaxed with density functional theory in a plane-wave PAW code, using r²SCAN+D3, with spin. That is r²SCAN, a meta-GGA functional, with the D3(BJ) correction for dispersion forces. DFT starts from a learned potential's guess (PET-MAD or PET-OMat) where that lies near the starting structure, and from the starting structure too where the guess goes far. A few collinear magnetic orders are tried wherever a moment survives, and the relaxation keeps the starting symmetry unless such an order lowers it. All this is at 0 K, for perfectly ordered crystals, without zero-point energy, spin–orbit coupling or a Hubbard U. D3 adds an attraction between pairs of atoms, whose strength goes by their elements and their numbers of neighbours. It is used with Becke–Johnson damping and without its three-body term. D4 has one, but its pair terms differ too, since they depend on charges and have other fitted numbers. In the binding between layers, chains or molecules, that difference outweighed the triples in about half of 38 crystals that we compared. For some elements the pairs' strength can change abruptly with the number of neighbours, which put steps of up to 75 meV per atom in the energies of their measured crystals as we scaled the cells. Such steps turned up with Cr, Mn, Fe, Co, Ni, Ge, Mo, Tc, Ru, Pd, In, Sn, W, Re, Tl and Pb, though seldom with some of them."}, "notes": ["The dispersion term of r²SCAN+D3 can change abruptly with an atom's number of neighbours. As we scaled measured crystals' cells, this put steps of up to 15 meV per atom in the energies of some with Ni. We didn't check this crystal or its elements' references for such a step. One could make its cell and energy wrong."], "structure": {"cell": {"a": 5.157, "b": 7.812, "c": 6.248}, "sites": [["Ni", "4a", 0, 0, 0], ["S", "4c", 0, 0.3528, 0.25], ["O", "8f", 0, 0.2525, 0.0539], ["O", "8g", 0.2356, 0.467, 0.25]], "relaxed_in": "r²SCAN+D3", "starting_structure": "a measured one from the Crystallography Open Database", "before_relaxation": {"space_group": "Cmcm", "cell": {"a": 5.155, "b": 7.842, "c": 6.338}, "sites": [["Ni", "4a", 0, 0, 0], ["S", "4c", 0, 0.36, 0.25], ["O", "8f", 0, 0.25, 0.05], ["O", "8g", 0.25, 0.48, 0.25]]}}, "values": {"volume_Å3_per_atom": 10.49, "density_g_per_cm3": 4.08, "formation_energy_eV_per_atom": -1.434, "band_gap_eV": 2.72, "least_direct_gap_eV": 2.88, "magnetic_order": "antiferromagnetic", "net_spin_moment_μB_per_formula_unit": 0.0, "largest_atomic_spin_moment_μB": 1.68}, "measured": ["Measured at an unlisted temperature: a = 5.155 Å, b = 7.842 Å and c = 6.338 Å (Dimaras, Acta Crystallographica 10, 313, 1957; COD 2310561). The relaxed volume is 1.8% smaller. In the measured cell, the relaxed fractional coordinates put every atom within 0.13 Å of its measured place. One S atom's 4 nearest O in the measured crystal lie at a mean of 1.56 Å, and in the relaxed one the same atoms lie at a mean of 1.48 Å. Either the calculation or the measurement may be at fault, since published coordinates are often much less sure than the cell."], "notes_on_the_results": {"notes": ["Relaxed NiSO₄: space group Cmcm, 12 atoms in the primitive cell, 10.49 Å³ per atom, 4.08 g/cm³", "Neighbours: Ni has 6 O (2 at 2.00 and 4 at 2.09 Å) [NiO₆ octahedron, angles 81 to 99°]. S has 4 O (2 at 1.45 and 2 at 1.51 Å). O1 has 1 S at 1.45 Å and 1 Ni at 2.00 Å (S–O–Ni 132°). O2 has 1 S at 1.51 Å and 2 Ni at 2.09 Å. The shortest Ni–Ni distance is 3.12 Å.", "DFT ends in this structure both from the starting structure and from a learned potential's guess.", "Formation energy: −1.434 eV per atom, from ferromagnetic fcc Ni (space group Fm-3m), orthorhombic S₈ (space group Fddd) and O₂ molecules.", "Magnetism: antiferromagnetic, with no net moment. Spins are parallel out to 3.12 Å, and opposed in all of the Ni–Ni pairs at 4.68 Å and in none at 5.16 Å. The spins form alternating (010) layers, 3.9 Å apart. The moments within atomic spheres, whose radii are about 0.4 of each atom's shortest bond and so grow with it, are Ni ±1.68, O2 ±0.06 μB.", "This is the lowest state found from ten collinear starts. On the structure relaxed from parallel spins, rougher runs with fewer k-points give the states these energies in meV per Ni, by the share of Ni–Ni pairs that are opposed: this order (none at 3.12 Å and all at 4.68 Å), −16.9; all at 3.12 Å and none at 4.68 Å, −13.1; none at 3.12 Å and half at 4.68 Å, −12.5; half at 3.12 Å and half at 4.68 Å, −11.7; parallel, 0. With the full k-points, and relaxed only where that promised a gain, this state lies 16.9 meV per Ni below parallel spins. Relaxing this order promised next to no gain, so its structure is the one to which the parallel start relaxed. The list leaves out further states, from −10.6 up.", "Band gap (r²SCAN+D3): 2.72 eV, indirect. The least direct gap is 2.88 eV. That is in the zone of the magnetic cell, which is twice as large as the crystal's primitive cell and folds its bands."]}, "run_times": {"this_calculation": ["r²SCAN+D3 single point, 15 runs: from 6 s (12 atoms, 48 k-points, light settings) to 20 s (12 atoms, 288 k-points, spin-polarised) on 4 vCPUs (Intel Xeon), summing to 3.0 min.", "r²SCAN+D3 single point (24 atoms, 144 k-points, spin-polarised): 7 s on 16 vCPUs (AMD EPYC).", "r²SCAN+D3 relaxation, 2 runs (12 atoms, spin-polarised, 7 steps): 16 s (72 k-points) and 17 s (48 k-points) on 4 vCPUs (Intel Xeon).", "r²SCAN+D3 single point with band energies, 2 runs (24 atoms, 144 k-points, spin-polarised): 14 s (bands at 73 k-points) and 24 s (bands at 28 k-points) on 16 vCPUs (AMD EPYC).", "s-dftd3, D3 dispersion energies at several volumes (12 atoms): 1 s on 4 vCPUs (AMD EPYC).", "Together these used 26 vCPU-minutes."]}}